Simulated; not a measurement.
{"material": "Ca5Ag3", "space_group": "I4/mcm (140)", "method": "Plane-wave PAW DFT in our DFT code, on a perfect, fully ordered crystal, which may really be disordered, or stable only at another pressure or temperature. The main method, r²SCAN, relaxed it at 0 K within its space group, and searched its primitive cell for a lower electronic or magnetic state. Its Fermi surface is in r²SCAN, PBEsol, LAK (the meta-GGA of Lebeda, Aschebrock and Kümmel), HSE06 and r²SCAN with spin–orbit coupling, all from that structure and any moments, with no further search. Spin–orbit coupling is left out unless it's named. The interpolated bands were cut into sheets at a row of energies, for a thermal mean at 295 K, and Chambers's formula was summed over the electrons' semiclassical orbits on them, without magnetic breakdown. Except in any section on phonons, the scattering isn't calculated. Every state is assumed to have either the same mean free path λ or the same relaxation time, whose size then cancels from the weak-field Hall coefficient. In r²SCAN, PBEsol, LAK, HSE06 and r²SCAN with spin–orbit coupling the sheets are the program's coarser ones, since the run with the usual ones failed. The Hall tensors for assumed scattering in r²SCAN, PBEsol, LAK, HSE06 and r²SCAN with spin–orbit coupling, at 295 K, and any bands' parts of them, come instead from further runs, in which our own code summed the weak-field limit of Chambers's formula over the sheets' triangles, with no orbits. Those sheets were cut at the usual accuracy, though in PBEsol, LAK, HSE06 and r²SCAN with spin–orbit coupling without the program's optional refinement.", "definitions": "The Hall tensor R is that of E = (R B) × J, and is negative for electrons. Its mean is a third of its trace. The Hall density is 1/|eR|, from that mean, and counts the carriers only for a single round pocket. ρλ is the resistivity times an equal path, and its mean is that of the mean conductivity. The Hall mobility is the size of the mean R over the mean resistivity, so in an anisotropic metal it mixes directions. It's left out where the anisotropy is extreme, or puts it above the mobility for every choice of axes. The ballistic conductance is per area of the named plane. x lies along a, y in the plane of a and b, and z at right angles to both.", "tests": "Our tests, as shares of a Hall tensor's largest component (or of 0.5e-10 m³/C, if that is more), for assumed scattering: in the main method, finer meshes and sheets moved about 4,000 metals' tensors at 0 K by a median 0.3%, about one in 100 by over 10%, and the worst by 56%. Our own sum over the triangles stands in for the orbits where the usual sheets failed, where ρλ differs over tenfold between directions, or where the tensors at 0 and 295 K lie very far apart. In PBEsol, VASP with BoltzTraP2 repeated 131 cells of up to 8 atoms within a median 2.5% for equal paths and 5% for equal times, though a tenth were over about 20% off, and the worst 73%. The finer settings moved the mean transverse magnetoresistance at 100 T nm by a median 0.3% of itself and up to 20%, where it's over 0.001%. HSE06's k-mesh is twice as coarse as the others', and neither it nor the phonons' meshes were tested.", "lab_check": "Our Hall coefficients missed their lab check, which was fixed beforehand for equal paths. In 15 nonmagnetic compounds at room temperature, two of them silicides and none an aluminide, the main method's differed from the measured ones by a median 59%, with one sign wrong, and 5 of 14 elements' signs were wrong too. For equal times the compounds' differed by 57%, with no sign wrong. With the phonons' own scattering they differed by 39%, with no sign wrong, in the 14 that gave a value. Most of the measurements are of films or were read off figures, and three doubtful ones were left out. Other studies of three of our worst misses, which we looked for only afterwards, differ from those used by up to tenfold and lie nearer to ours, so these figures may overstate our errors up to twofold.", "series": ["The Ag–Ca system: Hall coefficients", "Crystals in I4/mcm with 2+8 Ca and 2+4 X in the primitive cell: Hall coefficients"], "doubts": ["Some of these results are doubtful; see the notes after them."], "with_the_phonons'_scattering": "Its phonons weren't calculated, so its stability is unchecked too.", "Hall_coefficient_at_295_K_for_assumed_scattering_1e-10_m3_C": {"r²SCAN": {"equal_mean_free_paths": {"field along a": -7.91, "field along c": -0.546, "mean": -5.46}, "equal_relaxation_times": {"field along a": -10.3, "field along c": -5.97, "mean": -8.89}}, "PBEsol": {"equal_mean_free_paths": {"field along a": -7.27, "field along c": -0.079, "mean": -4.87}, "equal_relaxation_times": {"field along a": -8.77, "field along c": -4.7, "mean": -7.42}}, "LAK": {"equal_mean_free_paths": {"field along a": -7.43, "field along c": 1.19, "mean": -4.56}, "equal_relaxation_times": {"field along a": -9.66, "field along c": -5.01, "mean": -8.12}}, "HSE06": {"equal_mean_free_paths": {"field along a": -7.56, "field along c": 0.096, "mean": -5.01}, "equal_relaxation_times": {"field along a": -9.37, "field along c": -5.51, "mean": -8.08}}, "r²SCAN with spin–orbit coupling": {"equal_mean_free_paths": {"field along a": -7.76, "field along c": 0.025, "mean": -5.16}, "equal_relaxation_times": {"field along a": -10.3, "field along c": -5.38, "mean": -8.64}}}, "its_mean_for_equal_paths": {"sign": "All 5 methods with a value have it negative, though they share that assumption.", "range_across_methods_1e-10_m3_C": 0.9, "as_percent_of_their_mean_size": 18.0}, "from_that_mean": {"r²SCAN": {"sign": "as of electrons", "Hall_density_1e22_per_cm3": 1.14, "Hall_density_per_atom": 0.338, "Hall_mobility_for_each_nm_of_path_cm2_V_s": 2.62}, "PBEsol": {"sign": "as of electrons", "Hall_density_1e22_per_cm3": 1.28, "Hall_density_per_atom": 0.379, "Hall_mobility_for_each_nm_of_path_cm2_V_s": 2.28}, "LAK": {"sign": "as of electrons", "Hall_density_1e22_per_cm3": 1.37, "Hall_density_per_atom": 0.405, "Hall_mobility_for_each_nm_of_path_cm2_V_s": 2.21}, "HSE06": {"sign": "as of electrons", "Hall_density_1e22_per_cm3": 1.25, "Hall_density_per_atom": 0.368, "Hall_mobility_for_each_nm_of_path_cm2_V_s": 2.56}, "r²SCAN with spin–orbit coupling": {"sign": "as of electrons", "Hall_density_1e22_per_cm3": 1.21, "Hall_density_per_atom": 0.357, "Hall_mobility_for_each_nm_of_path_cm2_V_s": 2.41}}, "by_band_in_r²SCAN_for_equal_paths": {"about": "The bands near the Fermi level, upwards in energy, but for those with next to no part. Two that a screw axis sticks together on a face of the zone count as one.", "bands": [{"percent_of_the_conductivity": 0.3, "part_of_the_mean_Hall_coefficient_1e-10_m3_C": 0.32}, {"percent_of_the_conductivity": 6.8, "part_of_the_mean_Hall_coefficient_1e-10_m3_C": 2.2}, {"percent_of_the_conductivity": 34.0, "part_of_the_mean_Hall_coefficient_1e-10_m3_C": 2.6}, {"percent_of_the_conductivity": 47.9, "part_of_the_mean_Hall_coefficient_1e-10_m3_C": -3.32}, {"percent_of_the_conductivity": 11.0, "part_of_the_mean_Hall_coefficient_1e-10_m3_C": -7.17}, {"percent_of_the_conductivity": 0.1, "part_of_the_mean_Hall_coefficient_1e-10_m3_C": -0.088}]}, "magnetoresistance": {"about": "The rise of the resistivity in a field, in % and to no finer than 0.001, for equal paths. It depends only on the field times the path. A mean is over fields and currents along x, y and z. These values have no lab check.", "transverse_mean": {"r²SCAN": {"100 T nm": 8.0, "1000 T nm": 130.0}, "PBEsol": {"100 T nm": 7.7, "1000 T nm": 130.0}, "LAK": {"100 T nm": 8.2, "1000 T nm": 140.0}, "HSE06": {"100 T nm": 8.7, "1000 T nm": 140.0}, "r²SCAN with spin–orbit coupling": {"100 T nm": 7.4, "1000 T nm": 130.0}}, "longitudinal_mean": {"r²SCAN": {"100 T nm": 4.9, "1000 T nm": 54.0}, "PBEsol": {"100 T nm": 4.7, "1000 T nm": 50.0}, "LAK": {"100 T nm": 5.3, "1000 T nm": 60.0}, "HSE06": {"100 T nm": 5.5, "1000 T nm": 59.0}, "r²SCAN with spin–orbit coupling": {"100 T nm": 4.5, "1000 T nm": 52.0}}, "in_r²SCAN_at_100_T_nm": {"field along x": {"current along x": 4.9, "current along y": 6.3, "current along z": 9.2}, "field along y": {"current along x": 6.3, "current along y": 4.9, "current along z": 9.2}, "field along z": {"current along x": 8.6, "current along y": 8.6, "current along z": 4.9}}}, "Fermi_surface": {"r²SCAN": {"rho_lambda_1e-16_ohm_m2": {"along a": 19.9, "along c": 23.2, "mean": 20.9}, "mean_speed_1e5_m_s": 4.63, "ballistic_conductance_1e15_S_m2": {"(001)": 0.329, "(100)": 0.369, "(110)": 0.369, "(101)": 0.363, "(111)": 0.367}}, "PBEsol": {"rho_lambda_1e-16_ohm_m2": {"along a": 20.2, "along c": 24.1, "mean": 21.3}, "mean_speed_1e5_m_s": 4.23, "ballistic_conductance_1e15_S_m2": {"(001)": 0.316, "(100)": 0.365, "(110)": 0.358, "(101)": 0.357, "(111)": 0.359}}, "LAK": {"rho_lambda_1e-16_ohm_m2": {"along a": 19.6, "along c": 22.9, "mean": 20.6}, "mean_speed_1e5_m_s": 4.67, "ballistic_conductance_1e15_S_m2": {"(001)": 0.336, "(100)": 0.376, "(110)": 0.372, "(101)": 0.368, "(111)": 0.371}}, "HSE06": {"rho_lambda_1e-16_ohm_m2": {"along a": 18.8, "along c": 21.3, "mean": 19.6}, "mean_speed_1e5_m_s": 5.68, "ballistic_conductance_1e15_S_m2": {"(001)": 0.356, "(100)": 0.393, "(110)": 0.39, "(101)": 0.388, "(111)": 0.388}}, "r²SCAN with spin–orbit coupling": {"rho_lambda_1e-16_ohm_m2": {"along a": 20.3, "along c": 24.0, "mean": 21.4}, "mean_speed_1e5_m_s": 4.52, "ballistic_conductance_1e15_S_m2": {"(001)": 0.318, "(100)": 0.359, "(110)": 0.36, "(101)": 0.354, "(111)": 0.358}}}, "at_0_K": {"Hall_coefficient_1e-10_m3_C": {"r²SCAN": {"equal_mean_free_paths": {"field along a": -8.22, "field along c": -2.6, "mean": -6.35}, "equal_relaxation_times": {"field along a": -10.9, "field along c": -6.34, "mean": -9.39}}}, "largest_change_of_a_component_with_finer_meshes_and_sheets_in_r²SCAN": {"equal_mean_free_paths": {"1e-10_m3_C": 0.027, "percent_of_the_largest_component": 0.3}, "equal_relaxation_times": {"1e-10_m3_C": 0.026, "percent_of_the_largest_component": 0.2}}}, "copper_calculated_likewise": {"Hall_coefficient_at_295_K_1e-10_m3_C": {"with_the_phonons'_scattering": {"r²SCAN": -0.399, "PBEsol": -0.389, "RPBE": -0.477}, "equal_mean_free_paths": {"r²SCAN": -0.357, "PBEsol": -0.358, "LAK": -0.35, "HSE06": -0.375}, "equal_relaxation_times": {"r²SCAN": -0.452, "PBEsol": -0.453, "LAK": -0.444, "HSE06": -0.472}}, "transverse_magnetoresistance_at_100_T_nm_percent": {"r²SCAN": 0.027, "PBEsol": 0.027, "LAK": 0.027, "HSE06": 0.028}}, "structure_in_r²SCAN": {"conventional_cell": {"lengths_A": [7.9535, 7.9535, 14.9497], "angles_deg": [90.0, 90.0, 90.0]}, "primitive_vectors_A": [[-3.9767, 3.9767, 7.4749], [3.9767, -3.9767, 7.4749], [3.9767, 3.9767, -7.4749]], "fractional_sites": [["Ca", 0.0, 0.0, 0.0], ["Ca", 0.5, 0.5, 0.0], ["Ca", 0.8141, 0.3141, 0.838], ["Ca", 0.4761, 0.9761, 0.162], ["Ca", 0.3141, 0.4761, 0.5], ["Ca", 0.9761, 0.8141, 0.5], ["Ca", 0.0239, 0.1859, 0.5], ["Ca", 0.6859, 0.5239, 0.5], ["Ca", 0.5239, 0.0239, 0.838], ["Ca", 0.1859, 0.6859, 0.162], ["Ag", 0.25, 0.25, 0.0], ["Ag", 0.75, 0.75, 0.0], ["Ag", 0.8752, 0.3752, 0.2504], ["Ag", 0.1248, 0.6248, 0.7496], ["Ag", 0.3752, 0.1248, 0.5], ["Ag", 0.6248, 0.8752, 0.5]]}, "notes_on_the_results": {"doubts": ["In HSE06 the program warned of a possible lower state, with a gap or unpaired spins, though true metals can get that warning too. None was searched for."]}, "run_times": ["r²SCAN relaxation of the crystal, with a search for lower electronic states, in our DFT code (16 atoms): 1,160 s on 32 vCPUs (AMD EPYC 9755).", "r²SCAN Fermi sheets at 295 K, with their orbits in a magnetic field, in our DFT code, in which at least one calculation stopped for want of memory: 305 s on 16 vCPUs (Intel Xeon).", "r²SCAN Fermi sheets at 295 K, with their orbits in a magnetic field, in our DFT code (16 atoms): 294 s on 16 vCPUs (Intel Xeon).", "r²SCAN Fermi sheets at 0 K, with their orbits in a magnetic field, in our DFT code, 2 runs (16 atoms): 118 to 232 s each on 16 vCPUs (Intel Xeon).", "PBEsol Fermi sheets at 295 K, with their orbits in a magnetic field, in our DFT code, in which at least one calculation stopped for want of memory: 258 s on 16 vCPUs (Intel Xeon).", "PBEsol Fermi sheets at 295 K, with their orbits in a magnetic field, in our DFT code (16 atoms): 197 s on 16 vCPUs (AMD EPYC).", "LAK Fermi sheets at 295 K, with their orbits in a magnetic field, in our DFT code, in which at least one calculation stopped for want of memory: 183 s on 16 vCPUs (Intel Xeon).", "LAK Fermi sheets at 295 K, with their orbits in a magnetic field, in our DFT code (16 atoms): 199 s on 16 vCPUs (AMD EPYC).", "HSE06 Fermi sheets at 295 K, with their orbits in a magnetic field, in our DFT code, in which at least one calculation stopped for want of memory: 243 s on 16 vCPUs (Intel Xeon).", "HSE06 Fermi sheets at 295 K, with their orbits in a magnetic field, in our DFT code (16 atoms): 293 s on 16 vCPUs (Intel Xeon).", "r²SCAN with spin–orbit coupling Fermi sheets at 295 K, with their orbits in a magnetic field, in our DFT code, in which at least one calculation stopped for want of memory, 2 runs: 1,145 to 1,399 s each on 16 vCPUs (Intel Xeon).", "r²SCAN with spin–orbit coupling Fermi sheets at 295 K, with their orbits in a magnetic field, in our DFT code (16 atoms): 171 s on 32 vCPUs (AMD EPYC).", "r²SCAN Fermi sheets at 295 K, for the sum over their triangles, in our DFT code, in which at least one calculation stopped for want of memory: 159 s on 16 vCPUs (AMD EPYC 9755).", "r²SCAN Fermi sheets at 295 K, for the sum over their triangles, in our DFT code (16 atoms): 1,369 s on 32 vCPUs (Intel Xeon).", "PBEsol Fermi sheets at 295 K, for the sum over their triangles, in our DFT code, in which at least one calculation stopped for want of memory: 84 s on 16 vCPUs (AMD EPYC).", "PBEsol Fermi sheets at 295 K, for the sum over their triangles, in our DFT code (16 atoms): 222 s on 32 vCPUs (Intel Xeon).", "LAK Fermi sheets at 295 K, for the sum over their triangles, in our DFT code, in which at least one calculation stopped for want of memory: 114 s on 16 vCPUs (AMD EPYC).", "LAK Fermi sheets at 295 K, for the sum over their triangles, in our DFT code (16 atoms): 89 s on 32 vCPUs (AMD EPYC).", "HSE06 Fermi sheets at 295 K, for the sum over their triangles, in our DFT code, in which at least one calculation stopped for want of memory: 171 s on 16 vCPUs (AMD EPYC).", "HSE06 Fermi sheets at 295 K, for the sum over their triangles, in our DFT code (16 atoms): 159 s on 32 vCPUs (AMD EPYC).", "r²SCAN with spin–orbit coupling Fermi sheets at 295 K, for the sum over their triangles, in our DFT code, in which at least one calculation stopped for want of memory: 264 s on 16 vCPUs (AMD EPYC).", "r²SCAN with spin–orbit coupling Fermi sheets at 295 K, for the sum over their triangles, in our DFT code, in which at least one calculation stopped for want of memory: 301 s on 32 vCPUs (Intel Xeon).", "r²SCAN with spin–orbit coupling Fermi sheets at 295 K, for the sum over their triangles, in our DFT code (16 atoms): 192 s on 32 vCPUs (AMD EPYC)."]}